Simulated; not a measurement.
{"formula": "Ba2PdGa3Sn4", "space_group": "P-4m2", "property": "optical response and colour of a metal", "method": {"name": "r²SCAN", "program": "dft", "known_error": "In our tests on 21 metals, its reflectance near 633 nm missed the measured one by 4 percentage points in the median, but by 19 to 28 in copper, TiN and AuAl₂, and in an earlier test by 38 in VN."}, "notes": ["The spectrum is that of independent particles, without local fields or spin–orbit coupling. The free electrons' damping isn't calculated, but taken as 0.1 eV. The transitions between bands are smeared by 0.1 eV, and their lifetimes, which would smooth peaks and dips, are left out.", "A reflectance is a flat surface's at normal incidence, and the colour is that of its mirror reflection in daylight. They and ε are means over polarisations. The film is free-standing and has that mean ε, and the sunlight is AM1.5G. The sphere is far smaller than the wavelength, and a value for a range is a mean over photon energy. The dip is the lowest clear local minimum from 390 to 750 nm, and its place is only rough.", "The lowest plasmon is taken as the first energy at which ε₁ rises through zero with an ε₂ under 2, or under 5 if that zero is sharp. The strongest peak of energy loss can lie far higher. Over 8 eV ε₁ often grazes zero, so the plasmon can be many eV wide, and another zero could have counted. Its energy hasn't been tested against measurement.", "The remaining notes are on the crystal's structure and ground state.", "r²SCAN puts grey tin, the reference for Sn, about 0.1 eV per atom too far below white tin, the metal (against the real difference in Mehl et al., arXiv:2010.07168). So a metal's formation energy can be about 0.1 eV too high for each Sn atom, as our fit to measured intermetallics also finds, with a wide scatter. That changes its energy above the hull only where elemental Sn is a competing phase."], "structure": {"cell": {"a": 4.911, "c": 10.944}, "sites": [["Ba", "2g", 0, 0.5, 0.2393], ["Pd", "1a", 0, 0, 0], ["Ga", "1b", 0.5, 0.5, 0], ["Ga", "2g", 0, 0.5, 0.6307], ["Sn", "1c", 0.5, 0.5, 0.5], ["Sn", "1d", 0, 0, 0.5], ["Sn", "2g", 0, 0.5, 0.8807]], "relaxed_in": "r²SCAN", "starting_structure": "a calculated one from the Alexandria database"}, "values": {"unscreened_plasma_energy_of_free_electrons_eV": 3.84, "least_unscreened_plasma_energy_over_polarisations_eV": 1.46, "polarisation_of_plasmon_and_onset": "across c", "lowest_plasmon_eV": 11.51, "interband_onset_eV": null, "reflectance_percent": {"450 nm": 56, "550 nm": 53, "633 nm": 55, "650 nm": 56}, "permittivity_at_633_nm": {"ε1": -1.4, "ε2": 19}, "dip_in_reflectance": {"wavelength_nm": 540, "reflectance_percent": 53}, "interband_ε2": {"0.5 eV": 71, "0.75 eV": 42, "1 eV": 33, "1.25 eV": 26, "1.5 eV": 23, "2 eV": 19, "3 eV": 15, "5 eV": 6.2}, "plasmonic_quality_−ε1/ε2_at_633_nm": 0.07, "colour_CIELAB": {"L*": 79, "a*": 1, "b*": -2, "C*": 2}, "sunlight_absorbed_by_an_opaque_piece_percent": 39, "daylight_through_a_10_nm_film_percent": 23, "width_of_hyperbolic_range_eV": 0.0, "absorption_of_a_small_sphere_in_water_um2_per_um3": {"400 to 700 nm": 15, "700 to 1350 nm": 5.2}, "mean_interband_ε2_from_800_to_2500_nm": 36}, "ground_state": {"method": "r²SCAN", "program": "dft", "energy_above_hull_meV_per_atom": 84, "magnetic_order": "none"}, "notes_on_the_results": {"notes": ["The free electrons' plasma energy is 3.84 eV (4.6 across c and 1.5 along c). The plasmon is given for light polarised across c, where the crystal conducts best. With the transitions between bands, the lowest plasmon lies at 11.51 eV, where that polarisation's ε₁ rises through zero and ε₂, with the free electrons' part, is 0.43.", "For light polarised across c, the ε₂ of the transitions between bands is already over 1 at 0.3 eV, the lowest energy that is looked at, so no onset is given. A clear window, in which it stays under 1 just above the plasmon, is looked for only where the plasmon lies under 5 eV.", "At 633 nm, by axis, ε is −3.1 + 17i across c and 2.1 + 23i along c.", "The absorption of a small sphere of it in water has no strong, clear peak between 0.5 and 5 eV, but rises to 82 μm² per μm³ by 5 eV. The sphere's plasmon needs ε₁ near −3.5 and a small ε₂.", "From 0.3 eV, the lowest energy that is looked at, to 2.29 eV, ε₁ is negative for one polarisation and positive for another. But to count as hyperbolic it has to be larger in size than ε₂ in both, and no such range is 0.05 eV wide. Within that stretch it comes nearest at 0.90 eV, where ε is −38 + 43i across c and 26 + 30i along c."]}, "run_times": {"this_property": ["r²SCAN single point with independent-particle optics (10 atoms, 256 k-points, 128-point k-mesh for the optics, 156 bands, k·p interpolation between the k-points): 90 s on 4 vCPUs (AMD EPYC)."]}}